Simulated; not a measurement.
{"formula": "Y3Pt8In", "space_group": "R3m", "property": "orbital make-up of the electronic states", "method": {"name": "r²SCAN, with Löwdin's projections of the states", "program": "our DFT code", "known_error": "In our tests on 61 crystals, our DFT code and VASP agreed within 0.05 eV on a centre and 1 point on a share nine times in ten, but another choice of orbitals often changes a share by 10 to 60% of itself, and typically moves a centre by 0.1 eV, or by 0.3 for an early metal's d and 0.7 for a metal's p."}, "notes": ["Our DFT code projects the states on free atoms' orbitals, made orthogonal by Löwdin's method, and our own script averages over energy, so counts and shares are approximate.", "A shell's centre is the mean energy of the middle 80% of its filled states, over all its element's atoms, and its marks are the means around their 10% and 90% points. Its count includes its share of the bonds, so a formally empty shell has one too.", "Energies are from the Fermi level, and states are counted down to −12 eV, or −17 for Y 4d, In 5s and In 5p. A shell may have gaps between its marks, so its centre is a mean and needn't be a level. Weight in a distant band can pull a mark far out, and the centre too.", "Densities of states are of both spins, and are converged to about 5%, except beside narrow peaks and in dips. Those at the Fermi level are averaged over about 0.1 eV, so beside a steep edge they take in its tail.", "The rest of the states lies in shells that aren't named, such as most elements' outer s, or in no orbital, as between the atoms. Most metals' empty p shells aren't projected on, so their neighbours' counts and shares take in part of that weight.", "The d shell of Y is wide enough to take in part of the neighbours' states, so its weight in the filled states and at the Fermi level can be too high.", "These states are calculated without spin–orbit coupling, which would split In 5p and Pt 5d."], "structure": {"cell": {"a": 5.396, "c": 26.403}, "sites": [["Y", "3a", 0, 0, 0], ["Y", "3a", 0, 0, 0.1283], ["Y", "3a", 0, 0, 0.5134], ["Pt", "3a", 0, 0, 0.317], ["Pt", "3a", 0, 0, 0.8173], ["Pt", "9b", 0.1658, 0.8342, 0.4019], ["Pt", "9b", 0.1679, 0.8321, 0.8998], ["In", "3a", 0, 0, 0.6387]], "relaxed_in": "r²SCAN", "starting_structure": "a calculated one from the Alexandria database"}, "values": {"filled_shells": {"Y 4d": {"electrons_per_atom": 2.0, "centre_eV": -3.26, "lower_mark_eV": -6.1, "upper_mark_eV": -0.5}, "Pt 5d": {"electrons_per_atom": 8.9, "centre_eV": -3.58, "lower_mark_eV": -5.8, "upper_mark_eV": -1.4}, "In 5s": {"electrons_per_atom": 1.3, "centre_eV": -5.59, "lower_mark_eV": -8.3, "upper_mark_eV": -1.1}, "In 5p": {"electrons_per_atom": 2.0, "centre_eV": -3.94, "lower_mark_eV": -6.7, "upper_mark_eV": -0.5}}, "states_at_the_fermi_level_per_eV_per_atom": 0.69, "mean_states_per_eV_per_atom_in_ranges_from_the_fermi_level": {"−1.5 to 0 eV": 0.64, "−0.3 to 0 eV": 0.63, "0 to 0.3 eV": 0.56, "0 to 1.5 eV": 0.44}, "shares_at_the_fermi_level_percent": {"Pt 5d": 41, "Y 4d": 25, "In 5p": 10, "In 5s": 1, "the rest": 23}, "states_at_the_fermi_level_per_eV_per_atom_of_its_element": {"Y 4d": 0.69, "Pt 5d": 0.42, "In 5s": 0.059, "In 5p": 0.84}}, "ground_state": {"method": "r²SCAN", "program": "our DFT code", "energy_above_hull_meV_per_atom": 30, "magnetic_order": "none"}, "notes_on_the_results": {"notes": ["Within 1.5 eV of the Fermi level the density of states, per eV and atom and averaged over about 0.1 eV, is highest (1.14) at the lower end of that range. Within 1.5 eV of the Fermi level it is lowest (0.24) at +0.85 eV."]}, "run_times": {"this_property": ["Our DFT code, r²SCAN single point with density of states (12 atoms, 8×8×8 k-mesh, 14×14×14 k-mesh for the density of states): 82 s on 16 vCPUs (AMD EPYC)."]}}